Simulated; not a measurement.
{"material": "amorphous SiO₂/largely crystalline HfO₂ with an oxide layer of 50% Be and 50% Ge", "family": "dipole layers between amorphous silica and largely crystalline hafnia", "design": {"dopant": "Be", "codopant": "Ge", "share": 50}, "added_cations_1e14_per_cm2": {"Be": 3.63, "Ge": 3.63}, "method": "Learned potentials made this structure. NEP89 quenched the two films, and PET-MAD relaxed them, and then, with every mass set to 25 u, melted the middle of the stack at 5000 K, held it at 3200 K for 4.5 ps, cooled it to 1400 K in 9 ps and then to 100 K, and relaxed it. r²SCAN at 500 eV (PAW, Γ point, dipole correction) then relaxed it for up to 12 steps, towards 0.12 eV/Å. Atoms tagged 0 stayed where the potentials put them, and those tagged 2 moved as one body. The undoped stacks' and crystalline oxides' values were calculated beforehand in the DFT code, with the same PAW files. A threshold shift is the vacuum step of a blank, which is the same stack with a layer of HfO₂, less this stack's.", "check_against_measurements": "This method missed its check: for six elements, differences between mean shifts were 0.32 V off, where 0.25 was allowed and predicting no change gives 0.44. That supports a large change's direction, and not its size. The other quantities are unchecked. No measured shift was compared for Be. No measured shift was compared for Ge.", "limits": "There is no silicon channel, gate metal or fixed charge, and the layer was put at the interface by hand. The potentials have no explicit long-range electrostatics. PET-MAD's energies favour large dipoles more than r²SCAN's do, so it probably exaggerates differences between layers. The slab's free faces can set its gap. The melt's height is fixed by an assumed volume for each oxide, which the added thickness mostly repeats.", "note": "This is one small glass. Its step scatters from glass to glass by 0.6 to 1.2 V, depending on the layer, so only the mean of many is a prediction. A state's shares are as the DFT code divides it among the atoms, and another division would give other shares.", "zero_of_the_shifts": "The blank only adds HfO₂ to HfO₂, which should shift nothing, yet its vacuum step lies 0.26 ± 0.05 V from that of the stack with no layer, for an unknown cause. So the zero of these shifts is unsure by about that much, and those from the blank were mostly more negative than the measured ones.", "threshold_shift_of_all_cells_V": {"mean": 0.158, "standard_error": 0.072, "cells": 126, "mean_from_the_stack_with_no_layer": 0.423}, "r2SCAN": {"vacuum_step_hafnia_less_silica_eV": -1.805, "slab_gap_eV": 4.356, "highest_filled_state_shares": {"O": 0.96, "Si": 0.01, "Hf": 0.03, "Ge": 0.0, "Be": 0.01}, "lowest_empty_state_shares": {"O": 0.44, "Si": 0.0, "Hf": 0.5, "Ge": 0.06, "Be": 0.0}, "threshold_shift_V": 0.179, "largest_force_left_eV_per_angstrom": 0.115, "dopants": {"Be": {"effective_coordination_number": 2.97, "oxygen_bond_angstrom": 1.533, "share_of_its_oxygens_on_Si": 0.18, "share_of_its_oxygens_on_Hf": 0.82}, "Ge": {"effective_coordination_number": 3.95, "oxygen_bond_angstrom": 1.751, "share_of_its_oxygens_on_Si": 0.21, "share_of_its_oxygens_on_Hf": 0.64}}, "Si_O_Si_bridges": 44, "oxygens_on_one_Si": 8, "O_O_bonds": 0}, "structure_from_the_learned_potentials": {"cell_angstrom": [10.5, 10.5, 28.0], "elements": "O O O Si O Si Si Si O O O O O O Si O Si Si O O O O O O Si O Si O O Si Si Si O Si O O O Si Si O O O O O O O O Si O O O Si O Si O O O O O O Si O Si O Si O Si O Si O Si O O O O O O O Hf O O O O O O Hf Hf Hf O Hf O Hf O O Hf O O O O O O O O O O Hf O O Hf O O O O Hf O Hf Hf O O O O Hf O Hf O O Hf O O O Hf Hf O O Hf Hf Hf Hf O Hf Hf O O Hf O O O Ge O Be Ge O Ge O O O O Be Ge O O O Be Be", "tags": "10100011111111100111100011000101010111110011101110101110000000100111000011211211212212221111122212121121122211221111222221211221111121222221222111111111111111111111", "positions_angstrom": [[6.159, 8.081, 11.238], [4.009, 0.845, 5.605], [2.83, 2.069, 10.0], [4.506, 9.771, 5.72], [3.148, 3.468, 6.072], [2.521, 4.906, 6.668], [3.572, 5.092, 9.631], [9.346, 2.922, 9.096], [5.531, 10.417, 12.212], [1.574, 2.743, 12.14], [9.387, 1.869, 12.937], [0.144, 5.555, 13.742], [2.194, 4.617, 10.355], [0.418, 7.704, 12.457], [7.497, 5.666, 12.024], [4.399, 2.02, 7.965], [7.486, 9.611, 5.911], [4.336, 2.4, 9.512], [8.333, 4.306, 12.374], [5.405, 1.712, 10.471], [7.848, 10.303, 10.991], [7.993, 0.663, 5.77], [10.472, 0.589, 6.154], [8.596, 8.468, 5.497], [6.344, 9.666, 11.022], [8.525, 6.808, 12.564], [9.773, 7.464, 6.053], [3.448, 8.718, 5.008], [9.188, 4.302, 8.182], [5.518, 1.538, 12.055], [3.411, 1.947, 6.667], [9.877, 6.969, 13.454], [0.634, 7.739, 5.163], [8.317, 2.732, 12.038], [2.069, 1.305, 7.326], [2.807, 8.559, 11.926], [3.128, 0.238, 13.49], [9.272, 9.619, 11.388], [1.688, 3.068, 10.572], [8.453, 2.685, 10.423], [2.666, 6.396, 5.96], [0.243, 10.16, 8.55], [9.269, 8.532, 10.115], [7.059, 5.856, 10.444], [0.366, 2.85, 9.666], [9.349, 5.873, 5.98], [5.724, 9.915, 9.56], [1.278, 8.562, 11.394], [1.251, 8.027, 9.845], [8.902, 1.745, 8.048], [4.695, 3.947, 9.764], [9.834, 4.478, 6.694], [4.262, 6.33, 10.399], [9.518, 0.559, 13.914], [0.402, 9.989, 11.35], [1.863, 9.152, 6.849], [10.144, 7.732, 7.63], [6.03, 9.548, 5.138], [9.42, 3.087, 5.888], [0.948, 4.583, 6.842], [9.185, 1.55, 6.448], [3.348, 5.159, 8.026], [5.792, 6.868, 10.199], [7.209, 9.273, 7.474], [2.166, 7.961, 5.734], [9.547, 7.645, 14.889], [10.46, 8.591, 8.981], [5.339, 2.172, 17.21], [1.078, 0.036, 7.21], [4.611, 9.432, 7.317], [5.838, 8.989, 8.272], [5.655, 7.423, 8.66], [5.248, 4.798, 16.933], [2.751, 2.982, 17.708], [1.378, 4.338, 22.939], [5.39, 8.03, 19.229], [6.096, 3.824, 14.582], [3.817, 0.829, 22.989], [9.297, 0.509, 17.334], [10.232, 2.353, 17.378], [1.414, 2.592, 20.982], [0.643, 0.429, 14.285], [1.377, 0.838, 22.936], [6.63, 7.833, 22.94], [0.052, 0.667, 19.234], [5.255, 4.333, 21.466], [0.007, 4.335, 21.464], [7.923, 6.082, 22.564], [0.421, 4.31, 19.266], [6.432, 2.548, 18.79], [0.475, 9.774, 16.967], [1.165, 6.054, 18.591], [1.447, 5.272, 16.396], [3.82, 4.331, 22.99], [5.255, 0.831, 21.467], [9.068, 0.834, 22.992], [5.491, 4.261, 19.405], [1.416, 9.583, 20.982], [5.407, 9.872, 17.283], [9.071, 4.333, 22.989], [8.831, 0.632, 15.391], [0.675, 7.863, 19.37], [9.386, 2.586, 21.174], [9.201, 4.496, 15.915], [4.784, 7.365, 16.809], [7.921, 9.581, 22.565], [9.391, 9.586, 21.176], [4.138, 2.581, 21.176], [3.926, 0.858, 17.603], [3.079, 9.211, 17.872], [6.665, 6.084, 20.98], [9.389, 6.084, 21.17], [6.934, 6.619, 15.241], [3.316, 4.465, 16.502], [2.574, 0.902, 19.116], [7.049, 4.687, 16.127], [7.92, 2.583, 22.566], [4.14, 9.58, 21.174], [6.666, 9.578, 20.983], [6.63, 4.335, 22.936], [1.379, 7.832, 22.933], [2.292, 2.015, 13.814], [1.416, 6.08, 20.977], [8.603, 7.382, 16.644], [4.251, 5.724, 14.661], [4.14, 6.081, 21.173], [0.004, 0.837, 21.466], [8.259, 9.104, 17.647], [5.361, 0.8, 19.388], [3.57, 3.116, 15.032], [1.479, 9.634, 18.908], [1.217, 2.452, 18.84], [9.071, 7.832, 22.986], [7.248, 6.184, 17.7], [0.007, 7.832, 21.461], [5.258, 7.831, 21.466], [2.671, 6.08, 22.562], [2.67, 2.583, 22.565], [3.82, 7.83, 22.99], [5.345, 6.082, 18.531], [2.671, 9.58, 22.564], [6.663, 2.582, 20.983], [6.627, 0.832, 22.936], [6.647, 9.722, 18.835], [6.929, 2.109, 12.535], [4.452, 2.34, 12.966], [7.807, 0.935, 18.607], [1.534, 9.989, 15.547], [0.913, 3.055, 14.862], [5.382, 5.022, 13.808], [0.321, 4.619, 15.167], [2.65, 0.739, 16.022], [3.348, 9.05, 13.518], [7.8, 3.439, 17.598], [2.204, 8.549, 14.84], [6.066, 5.711, 12.732], [4.905, 8.48, 14.08], [4.905, 2.893, 14.337], [5.208, 7.132, 15.134], [3.182, 5.81, 18.272], [9.068, 9.749, 13.046], [10.061, 6.577, 17.528], [9.244, 3.48, 17.12], [4.472, 8.637, 17.601]]}, "structure_after_r2SCAN": {"cell_angstrom": [10.5, 10.5, 28.0], "elements": "O O O Si O Si Si Si O O O O O O Si O Si Si O O O O O O Si O Si O O Si Si Si O Si O O O Si Si O O O O O O O O Si O O O Si O Si O O O O O O Si O Si O Si O Si O Si O Si O O O O O O O Hf O O O O O O Hf Hf Hf O Hf O Hf O O Hf O O O O O O O O O O Hf O O Hf O O O O Hf O Hf Hf O O O O Hf O Hf O O Hf O O O Hf Hf O O Hf Hf Hf Hf O Hf Hf O O Hf O O O Ge O Be Ge O Ge O O O O Be Ge O O O Be Be", "tags": "10100011111111100111100011000101010111110011101110101110000000100111000011211211212212221111122212121121122211221111222221211221111121222221222111111111111111111111", "positions_angstrom": [[6.064, 8.107, 11.245], [4.009, 0.845, 5.605], [2.761, 2.106, 9.992], [4.506, 9.771, 5.72], [3.148, 3.468, 6.072], [2.521, 4.906, 6.668], [3.512, 5.111, 9.634], [9.293, 2.931, 9.097], [5.403, 10.431, 12.218], [1.45, 2.811, 12.131], [9.222, 1.891, 12.923], [-0.079, 5.618, 13.765], [2.117, 4.649, 10.326], [0.196, 7.765, 12.5], [7.329, 5.675, 12.05], [4.399, 2.02, 7.965], [7.486, 9.611, 5.911], [4.27, 2.416, 9.506], [8.179, 4.327, 12.39], [5.31, 1.702, 10.473], [7.726, 10.352, 10.99], [7.993, 0.663, 5.77], [10.472, 0.589, 6.154], [8.596, 8.468, 5.497], [6.23, 9.693, 11.029], [8.311, 6.843, 12.606], [9.773, 7.464, 6.053], [3.448, 8.718, 5.008], [9.188, 4.302, 8.182], [5.373, 1.553, 12.063], [3.411, 1.947, 6.667], [9.652, 7.031, 13.495], [0.634, 7.739, 5.163], [8.166, 2.762, 12.017], [2.069, 1.305, 7.326], [2.627, 8.531, 11.978], [2.899, 0.269, 13.482], [9.142, 9.654, 11.376], [1.616, 3.103, 10.561], [8.359, 2.727, 10.407], [2.666, 6.396, 5.96], [0.243, 10.16, 8.55], [9.155, 8.594, 10.079], [6.954, 5.862, 10.461], [0.295, 2.837, 9.678], [9.349, 5.873, 5.98], [5.654, 9.918, 9.549], [1.107, 8.569, 11.433], [1.119, 8.012, 9.899], [8.902, 1.745, 8.048], [4.623, 3.957, 9.81], [9.834, 4.478, 6.694], [4.177, 6.374, 10.378], [9.29, 0.587, 13.903], [0.269, 10.017, 11.37], [1.863, 9.152, 6.849], [10.144, 7.732, 7.63], [6.03, 9.548, 5.138], [9.42, 3.087, 5.888], [0.948, 4.583, 6.842], [9.185, 1.55, 6.448], [3.348, 5.159, 8.026], [5.713, 6.892, 10.203], [7.209, 9.273, 7.474], [2.166, 7.961, 5.734], [9.292, 7.684, 14.937], [10.389, 8.61, 8.98], [5.034, 2.226, 17.203], [1.078, 0.036, 7.21], [4.611, 9.432, 7.317], [5.838, 8.989, 8.272], [5.655, 7.423, 8.66], [4.924, 4.842, 16.913], [2.424, 3.008, 17.682], [1.05, 4.372, 22.93], [5.069, 8.07, 19.226], [5.82, 3.862, 14.566], [3.488, 0.863, 22.98], [8.986, 0.546, 17.321], [9.9, 2.401, 17.374], [1.085, 2.625, 20.974], [0.405, 0.465, 14.295], [1.048, 0.872, 22.927], [6.301, 7.866, 22.931], [-0.279, 0.694, 19.22], [4.926, 4.366, 21.457], [-0.322, 4.368, 21.455], [7.594, 6.115, 22.555], [0.108, 4.34, 19.27], [6.124, 2.596, 18.781], [0.176, 9.824, 16.957], [0.844, 6.079, 18.582], [1.124, 5.315, 16.416], [3.491, 4.365, 22.981], [4.926, 0.864, 21.458], [8.739, 0.868, 22.983], [5.156, 4.292, 19.396], [1.087, 9.616, 20.973], [5.083, 9.907, 17.278], [8.742, 4.367, 22.981], [8.566, 0.675, 15.364], [0.349, 7.896, 19.358], [9.057, 2.62, 21.165], [8.891, 4.506, 15.887], [4.454, 7.402, 16.797], [7.592, 9.614, 22.556], [9.062, 9.62, 21.167], [3.809, 2.614, 21.168], [3.623, 0.914, 17.61], [2.752, 9.22, 17.879], [6.336, 6.117, 20.972], [9.06, 6.117, 21.162], [6.647, 6.642, 15.259], [2.997, 4.491, 16.477], [2.24, 0.938, 19.1], [6.733, 4.715, 16.123], [7.591, 2.617, 22.558], [3.811, 9.614, 21.165], [6.337, 9.611, 20.974], [6.301, 4.369, 22.928], [1.05, 7.865, 22.924], [2.053, 2.038, 13.817], [1.087, 6.113, 20.969], [8.284, 7.414, 16.665], [3.986, 5.769, 14.607], [3.811, 6.114, 21.165], [-0.325, 0.87, 21.458], [7.957, 9.145, 17.658], [5.037, 0.845, 19.38], [3.322, 3.144, 15.013], [1.16, 9.664, 18.9], [0.89, 2.491, 18.821], [8.742, 7.865, 22.977], [6.914, 6.233, 17.711], [-0.322, 7.866, 21.453], [4.929, 7.864, 21.458], [2.342, 6.114, 22.553], [2.341, 2.616, 22.556], [3.491, 7.864, 22.981], [5.012, 6.116, 18.519], [2.342, 9.613, 22.555], [6.334, 2.615, 20.975], [6.298, 0.865, 22.928], [6.324, 9.757, 18.818], [6.777, 2.151, 12.532], [4.275, 2.326, 12.953], [7.471, 0.973, 18.569], [1.262, 10.017, 15.556], [0.669, 3.103, 14.859], [5.12, 5.055, 13.768], [0.021, 4.646, 15.168], [2.374, 0.772, 16.022], [3.123, 9.088, 13.552], [7.489, 3.511, 17.625], [1.968, 8.589, 14.866], [5.881, 5.712, 12.718], [4.683, 8.541, 14.118], [4.654, 2.916, 14.315], [4.926, 7.16, 15.137], [2.862, 5.825, 18.274], [8.892, 9.764, 13.037], [9.69, 6.556, 17.574], [8.924, 3.538, 17.122], [4.148, 8.674, 17.588]]}, "run_times": ["melt and quench of 2 cells with the learned potential PET-MAD, 64 runs (164 atoms): 3,076 to 6,267 s each on 4 vCPUs (AMD EPYC).", "r²SCAN relaxation, 128 runs (164 atoms): 103 to 547 s each on 16 vCPUs (AMD EPYC, Intel Xeon).", "HSE06 single point, 4 runs (164 atoms): 415 to 1,285 s each on 16 vCPUs (AMD EPYC, Intel Xeon)."]}